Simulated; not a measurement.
{"formula": "GdCd2", "space_group": "P6/mmm", "property": "Bader charges", "method": {"name": "r²SCAN, with Bader's analysis of the density", "program": "our DFT code", "known_error": "In our tests on over 100 crystals, our DFT code's and VASP's mean charges of an element differed by 0.01 e in the median, and by about 0.3 e at most, in perchlorates, where our DFT code's match a calculation with all the electrons."}, "notes": ["A Bader charge is not an oxidation state: in a salt it's usually smaller, and in an alloy it also counts how the atoms share the space.", "Our own script averages the atoms' charges, and gives any maximum of the density on a bond between two like atoms of a non-metal or metalloid to those atoms.", "Electrons between the atoms, as in an electride, count as an atom's unless the density has a maximum there.", "The remaining notes are on the crystal's structure and ground state.", "r²SCAN can choose the wrong magnetic order in a metal."], "values": {"mean_charges_e": {"Gd": 1.31, "Cd": -0.65}, "mean_basin_volumes_Å3": {"Gd": 20.8, "Cd": 26.5}}, "structure": {"cell": {"a": 4.962, "c": 3.464}, "sites": [["Gd", "1a", 0, 0, 0], ["Cd", "2d", "1/3", "2/3", 0.5]], "relaxed_in": "r²SCAN", "starting_structure": "a calculated one from the Materials Project"}, "ground_state": {"method": "r²SCAN", "program": "our DFT code", "energy_above_hull_meV_per_atom": 0, "magnetic_order": "ferromagnetic"}, "run_times": {"this_property": ["Our DFT code, r²SCAN single point with Bader charges (3 atoms, 3,648 k-points, spin-polarised): 61 s on 4 vCPUs (AMD EPYC)."]}}